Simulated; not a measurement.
{"formula": "C14H20BClFeOSn", "space_group": "P-1", "property": "electric field gradients and quadrupole couplings", "method": {"name": "r²SCAN+rVV10", "program": "dft", "known_error": "In our tests on 74 crystals, 83 quadrupole couplings of various elements lay typically 10% from the measured ones, and within 25% four times in five, though small ones can be far off."}, "notes": ["The gradients are for atoms at rest. Vzz is the tensor's principal value of largest size. A coupling is the size of eQVzz/h, for the isotope's tabulated quadrupole moment Q (Stone, IAEA, INDC(NDS)-0833, 2021). A site's number counts its element's sites in the structure's order.", "Spin–orbit coupling is left out, which can move the gradients at and beside Sn. In our tests it moved some heavy elements' by next to nothing, and Bi's in Bi₂Se₃ by over half.", "Our tests had no ²H. Where water or a CH₃, NH₃ or NH₄ group turns, a measured coupling is an average, and can be far smaller.", "The remaining notes are on the crystal's structure and ground state.", "In a crystal of molecules, the gap in r²SCAN+rVV10 was typically 35 to 45% narrower than by G₀W₀ in our tests."], "caution": "Some of these results are doubtful; see the notes after them.", "values": {"sites": {"Fe": {"Vzz_1e21_V_per_m2": 10.9, "asymmetry": 0.14}, "Sn": {"Vzz_1e21_V_per_m2": 44.3, "asymmetry": 0.05}, "H1": {"Vzz_1e21_V_per_m2": 2.86, "asymmetry": 0.02, "isotope": "2H", "quadrupole_coupling_size_MHz": 0.198, "highest_NQR_line_MHz": 0.149}, "H2": {"Vzz_1e21_V_per_m2": 2.87, "asymmetry": 0.03, "isotope": "2H", "quadrupole_coupling_size_MHz": 0.198, "highest_NQR_line_MHz": 0.15}, "H3": {"Vzz_1e21_V_per_m2": 2.96, "asymmetry": 0.05, "isotope": "2H", "quadrupole_coupling_size_MHz": 0.205, "highest_NQR_line_MHz": 0.156}, "H4": {"Vzz_1e21_V_per_m2": 2.96, "asymmetry": 0.06, "isotope": "2H", "quadrupole_coupling_size_MHz": 0.205, "highest_NQR_line_MHz": 0.156}, "H5": {"Vzz_1e21_V_per_m2": 2.88, "asymmetry": 0.06, "isotope": "2H", "quadrupole_coupling_size_MHz": 0.199, "highest_NQR_line_MHz": 0.152}, "H6": {"Vzz_1e21_V_per_m2": 2.94, "asymmetry": 0.05, "isotope": "2H", "quadrupole_coupling_size_MHz": 0.203, "highest_NQR_line_MHz": 0.155}, "H7": {"Vzz_1e21_V_per_m2": 2.91, "asymmetry": 0.03, "isotope": "2H", "quadrupole_coupling_size_MHz": 0.201, "highest_NQR_line_MHz": 0.153}, "H8": {"Vzz_1e21_V_per_m2": 2.97, "asymmetry": 0.05, "isotope": "2H", "quadrupole_coupling_size_MHz": 0.205, "highest_NQR_line_MHz": 0.157}, "H9": {"Vzz_1e21_V_per_m2": 3.0, "asymmetry": 0.05, "isotope": "2H", "quadrupole_coupling_size_MHz": 0.208, "highest_NQR_line_MHz": 0.158}, "H10": {"Vzz_1e21_V_per_m2": 2.68, "asymmetry": 0.09, "isotope": "2H", "quadrupole_coupling_size_MHz": 0.185, "highest_NQR_line_MHz": 0.143}, "H11": {"Vzz_1e21_V_per_m2": 2.89, "asymmetry": 0.03, "isotope": "2H", "quadrupole_coupling_size_MHz": 0.2, "highest_NQR_line_MHz": 0.151}, "H12": {"Vzz_1e21_V_per_m2": 2.97, "asymmetry": 0.05, "isotope": "2H", "quadrupole_coupling_size_MHz": 0.205, "highest_NQR_line_MHz": 0.156}, "H13": {"Vzz_1e21_V_per_m2": 2.79, "asymmetry": 0.03, "isotope": "2H", "quadrupole_coupling_size_MHz": 0.193, "highest_NQR_line_MHz": 0.146}, "H14": {"Vzz_1e21_V_per_m2": 2.98, "asymmetry": 0.06, "isotope": "2H", "quadrupole_coupling_size_MHz": 0.206, "highest_NQR_line_MHz": 0.158}, "H15": {"Vzz_1e21_V_per_m2": 2.75, "asymmetry": 0.1, "isotope": "2H", "quadrupole_coupling_size_MHz": 0.19, "highest_NQR_line_MHz": 0.148}, "H16": {"Vzz_1e21_V_per_m2": 2.78, "asymmetry": 0.03, "isotope": "2H", "quadrupole_coupling_size_MHz": 0.192, "highest_NQR_line_MHz": 0.145}, "H17": {"Vzz_1e21_V_per_m2": 2.88, "asymmetry": 0.04, "isotope": "2H", "quadrupole_coupling_size_MHz": 0.199, "highest_NQR_line_MHz": 0.151}, "H18": {"Vzz_1e21_V_per_m2": 2.86, "asymmetry": 0.01, "isotope": "2H", "quadrupole_coupling_size_MHz": 0.198, "highest_NQR_line_MHz": 0.149}, "H19": {"Vzz_1e21_V_per_m2": 2.91, "asymmetry": 0.03, "isotope": "2H", "quadrupole_coupling_size_MHz": 0.201, "highest_NQR_line_MHz": 0.152}, "H20": {"Vzz_1e21_V_per_m2": 2.66, "asymmetry": 0.09, "isotope": "2H", "quadrupole_coupling_size_MHz": 0.184, "highest_NQR_line_MHz": 0.142}, "B": {"Vzz_1e21_V_per_m2": 3.78, "asymmetry": 0.56, "isotope": "11B", "quadrupole_coupling_size_MHz": 3.71, "highest_NQR_line_MHz": 1.95}, "C1": {"Vzz_1e21_V_per_m2": 0.42, "asymmetry": 0.43}, "C2": {"Vzz_1e21_V_per_m2": 1.86, "asymmetry": 0.29}, "C3": {"Vzz_1e21_V_per_m2": 1.85, "asymmetry": 0.28}, "C4": {"Vzz_1e21_V_per_m2": 2.09, "asymmetry": 0.35}, "C5": {"Vzz_1e21_V_per_m2": 1.88, "asymmetry": 0.18}, "C6": {"Vzz_1e21_V_per_m2": 2.02, "asymmetry": 0.26}, "C7": {"Vzz_1e21_V_per_m2": 1.9, "asymmetry": 0.19}, "C8": {"Vzz_1e21_V_per_m2": 1.95, "asymmetry": 0.23}, "C9": {"Vzz_1e21_V_per_m2": 2.04, "asymmetry": 0.18}, "C10": {"Vzz_1e21_V_per_m2": -2.56, "asymmetry": 0.93}, "C11": {"Vzz_1e21_V_per_m2": 2.01, "asymmetry": 0.26}, "C12": {"Vzz_1e21_V_per_m2": -0.26, "asymmetry": 0.73}, "C13": {"Vzz_1e21_V_per_m2": 4.67, "asymmetry": 0.06}, "C14": {"Vzz_1e21_V_per_m2": -1.37, "asymmetry": 0.17}, "O": {"Vzz_1e21_V_per_m2": 14.0, "asymmetry": 0.27, "isotope": "17O", "quadrupole_coupling_size_MHz": 8.67, "highest_NQR_line_MHz": 2.56}, "Cl": {"Vzz_1e21_V_per_m2": 12.9, "asymmetry": 0.04, "Vzz_axis": "towards a neighbouring Sn", "isotope": "35Cl", "quadrupole_coupling_size_MHz": 25.6, "highest_NQR_line_MHz": 12.8}}}, "structure": {"cell": {"a": 6.813, "b": 7.466, "c": 15.124, "alpha": 86.93, "beta": 83.16, "gamma": 79.94}, "sites": [["Fe", "2i", 0.0036, 0.2307, 0.1365], ["Sn", "2i", 0.1459, 0.3521, 0.3464], ["H", "2i", 0.0024, 0.8371, 0.513], ["H", "2i", 0.0689, 0.9201, 0.612], ["H", "2i", 0.0552, 0.5928, 0.1408], ["H", "2i", 0.078, 0.0853, 0.9337], ["H", "2i", 0.1098, 0.0601, 0.7552], ["H", "2i", 0.1679, 0.4158, 0.9871], ["H", "2i", 0.2041, 0.7125, 0.566], ["H", "2i", 0.2357, 0.7585, 1.0032], ["H", "2i", 0.2875, 0.7164, 0.715], ["H", "2i", 0.2921, 0.7991, 0.3879], ["H", "2i", 0.3236, 0.4607, 0.4791], ["H", "2i", 0.3445, 0.0746, 0.0271], ["H", "2i", 0.338, 0.7039, 0.2226], ["H", "2i", 0.3662, 0.5327, 0.8677], ["H", "2i", 0.3562, 0.9722, 0.4494], ["H", "2i", 0.4146, 0.2602, 0.7759], ["H", "2i", 0.478, 0.4877, 0.377], ["H", "2i", 0.4678, 0.7864, 0.125], ["H", "2i", 0.4791, 0.2682, 0.4292], ["H", "2i", 0.4547, 0.1599, 0.6236], ["B", "2i", 0.3611, 0.9932, 0.2282], ["C", "2i", 0.0578, 0.7987, 0.5772], ["C", "2i", 0.1357, 0.4549, 0.1343], ["C", "2i", 0.1445, 0.9663, 0.8964], ["C", "2i", 0.162, 0.9526, 0.8019], ["C", "2i", 0.1937, 0.3328, 0.2062], ["C", "2i", 0.1952, 0.3606, 0.0529], ["C", "2i", 0.2275, 0.7935, 0.9333], ["C", "2i", 0.2555, 0.7713, 0.7808], ["C", "2i", 0.288, 0.1801, 0.0744], ["C", "2i", 0.2899, 0.1606, 0.1691], ["C", "2i", 0.2957, 0.6733, 0.8618], ["C", "2i", 0.3864, 0.3992, 0.416], ["C", "2i", 0.3874, 0.9027, 0.3864], ["C", "2i", 0.4437, 0.7951, 0.1974], ["O", "2i", 0.3412, 0.0364, 0.3171], ["Cl", "2i", 0.0628, 0.3415, 0.6453]], "relaxed_in": "r²SCAN+rVV10", "starting_structure": "a measured one from the Crystallography Open Database"}, "ground_state": {"method": "r²SCAN+rVV10", "program": "dft", "energy_above_hull_meV_per_atom": 173, "magnetic_order": "none"}, "notes_on_the_results": {"notes": ["By Löwdin's projections, Cl's p orbital along the axis of Vzz holds 1.68 electrons, and the two across it 1.94 each on average. These counts move charge from anions to cations, so they compare only between sites with like neighbours, and to about 0.03 electron. In our tests such counts followed large changes of a gradient, but not always those of about 10%.", "Where the asymmetry is near 1, Vzz's sign and axis say little."]}, "run_times": {"this_property": ["r²SCAN+rVV10 single point with electric field gradients (78 atoms, 60 k-points): 31 s on 16 vCPUs (AMD EPYC).", "r²SCAN+rVV10 single point (78 atoms, 60 k-points): 43 s on 16 vCPUs (AMD EPYC).", "Together these used 20 vCPU-minutes."]}}